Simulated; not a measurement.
{"formula": "BiZn2IrO8", "space_group": "Cmmm", "property": "orbital make-up of the electronic states", "method": {"name": "r²SCAN, with Löwdin's projections of the states", "program": "our DFT code", "known_error": "In our tests on 61 crystals, our DFT code and VASP agreed within 0.05 eV on a centre and 1 point on a share nine times in ten, but another choice of orbitals often changes a share by 10 to 60% of itself, and typically moves a centre by 0.1 eV, or by 0.3 for an early metal's d and 0.7 for a metal's p."}, "notes": ["Our DFT code projects the states on free atoms' orbitals, made orthogonal by Löwdin's method, and our own script averages over energy, so counts and shares are approximate.", "A shell's centre is the mean energy of the middle 80% of its filled states, over all its element's atoms, and its marks are the means around their 10% and 90% points. Its count includes its share of the bonds, so a formally empty shell has one too.", "What a shell has below the lowest energy that is counted, as in the 2s bands of N, O and F, is left out, so its count can be short.", "In our tests against measurement (in arXiv:1505.05245 and arXiv:2007.11150), r²SCAN put the d states of Zn and Cd 1.6 to 3.2 eV too high.", "Energies are from the Fermi level, and states are counted down to −12 eV, or −17 for Bi 6s and Zn 3d. A shell may have gaps between its marks, so its centre is a mean and needn't be a level. Weight in a distant band can pull a mark far out, and the centre too.", "Densities of states are of both spins, and are converged to about 5%, except beside narrow peaks and in dips. Those at the Fermi level are averaged over about 0.1 eV, so beside a steep edge they take in its tail.", "The rest of the states lies in shells that aren't named, such as most elements' outer s, or in no orbital, as between the atoms. Most metals' empty p shells aren't projected on, so their neighbours' counts and shares take in part of that weight.", "These states are calculated without spin–orbit coupling, which would split Bi 6p and Ir 5d."], "caution": "The crystal's structure or ground state is in some doubt; see the notes after the results.", "values": {"filled_shells": {"Bi 6s": {"electrons_per_atom": 1.1, "centre_eV": -9.12, "lower_mark_eV": -9.9, "upper_mark_eV": -3.9}, "Bi 6p": {"electrons_per_atom": 1.1, "centre_eV": -4.44, "lower_mark_eV": -6.9, "upper_mark_eV": -1.7}, "Zn 3d": {"electrons_per_atom": 9.9, "centre_eV": -4.78, "lower_mark_eV": -5.9, "upper_mark_eV": -2.6}, "Ir 5d": {"electrons_per_atom": 5.9, "centre_eV": -5.6, "lower_mark_eV": -7.5, "upper_mark_eV": -1.3}, "O 2p": {"electrons_per_atom": 4.9, "centre_eV": -3.2, "lower_mark_eV": -6.8, "upper_mark_eV": -0.9}}, "states_at_the_fermi_level_per_eV_per_atom": 0.13, "mean_states_per_eV_per_atom_in_ranges_from_the_fermi_level": {"−1.5 to 0 eV": 0.67, "−0.3 to 0 eV": 0.17, "0 to 0.3 eV": 0.18, "0 to 1.5 eV": 0.22}, "shares_at_the_fermi_level_percent": {"O 2p": 63, "Ir 5d": 27, "Zn 3d": 5, "Bi 6p": 1, "the rest": 4}, "states_at_the_fermi_level_per_eV_per_atom_of_its_element": {"Bi 6s": 0.003, "Bi 6p": 0.01, "Zn 3d": 0.043, "Ir 5d": 0.44, "O 2p": 0.13}}, "structure": {"cell": {"a": 6.494, "b": 6.622, "c": 6.436}, "sites": [["Bi", "2a", 0, 0, 0], ["Zn", "4l", 0, 0.5, 0.249], ["Ir", "2d", 0, 0, 0.5], ["O", "4g", 0.3123, 0, 0], ["O", "4h", 0.2794, 0, 0.5], ["O", "8n", 0, 0.1942, 0.2752]], "relaxed_in": "r²SCAN", "starting_structure": "a calculated one from the Alexandria database"}, "ground_state": {"method": "r²SCAN", "program": "our DFT code", "energy_above_hull_meV_per_atom": 81, "magnetic_order": "none"}, "notes_on_the_results": {"notes": ["Within 1.5 eV of the Fermi level the density of states, per eV and atom and averaged over about 0.1 eV, is highest (1.19) at −0.85 eV. It stays above half of that from −2.68 to −0.68 eV, which reaches beyond those 1.5 eV. Unaveraged, it is under 0.002, as in a gap or a very light band, from about +0.93 to +1.58 eV.", "The remaining notes are on the crystal's structure and ground state.", "The ground state's bands, in r²SCAN, touch or overlap only slightly, and that functional can close a real gap."]}, "run_times": {"this_property": ["Our DFT code, r²SCAN single point with density of states (12 atoms, 384 k-points, 1,960-point k-mesh for the density of states): 20 s on 16 vCPUs (AMD EPYC)."]}}